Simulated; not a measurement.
{"formula": "Mg2Al2Te2S3", "space_group": "P-3m1", "property": "lattice thermal conductivity", "of": {"temperature_K": 600}, "method": {"name": "the phonons' Boltzmann equation with three-phonon, four-phonon and isotope scattering, and wave-like tunnelling between branches, on forces from r²SCAN+rVV10", "program": "The DFT code, phono3py 4.13 and FourPhonon 1.3, with our own scripts for the force constants", "known_error": "In our tests near 300 K, some in PBEsol, crystals that were too anharmonic for this method or had imaginary modes came out at 0.3 to 4 times the measured value."}, "notes": ["The crystal is taken as perfectly ordered, and any mixing of its elements on one kind of site, as in a solid solution, would usually lower the conductivity, and greatly if their masses differ widely.", "An element's sites are numbered in the order in which the structure lists them.", "Wavevectors q are in the reciprocal axes of the conventional cell.", "The values leave out spin–orbit coupling.", "The remaining notes are on the crystal's structure and ground state.", "The gap in r²SCAN+rVV10 is typically 20 to 30% too narrow, by our tests.", "With spin–orbit coupling a gap in r²SCAN+rVV10 is usually too narrow, so it needn't be nearer the real one than the gap without."], "caution": "Some of these results are doubtful; see the notes after them.", "structure": {"cell": {"a": 3.939, "c": 16.065}, "sites": [["Mg", "2d", "1/3", "2/3", 0.0915], ["Al", "2d", "1/3", "2/3", 0.6945], ["Te", "2d", "1/3", "2/3", 0.3868], ["S", "1a", 0, 0, 0], ["S", "2d", "1/3", "2/3", 0.8296]], "relaxed_in": "r²SCAN+rVV10", "starting_structure": "a calculated one, made by putting other elements into a structure from the Materials Project or the Crystallography Open Database and relaxing it with the learned potential PET-OMat"}, "values": {"conductivity_W_per_m_K": null}, "ground_state": {"method": "r²SCAN+rVV10", "program": "dft", "energy_above_hull_meV_per_atom": 34, "magnetic_order": "none"}, "notes_on_the_results": {"notes": ["The conductivity isn't settled, since at 600 K the calculated widths of its phonons are on average 8.0% of their frequencies, and we trust this perturbation theory only up to 8%. The fitted force constants give no imaginary phonon.", "The solution itself came to 1.87 W/(m K), as a mean over directions. That and the figures below may be far off, and count as no values. In our tests, crystals that were too anharmonic mostly came out at 0.4 to 0.9 times their measured conductivities, but CuI at 4 times. The force constants were fitted to the forces in 100 randomly displaced supercells, with Born charges found by perturbation theory with r²SCAN.", "By direction, the solution came to 2.52 W/(m K) in the plane of a and b, and 0.58 along c. The lowest isn't settled, since much of it is tunnelling between modes, which this method overestimates across weakly bound layers or chains.", "The heat capacity is 1.68 MJ/(m³ K). In displacements as large as classical thermal motion's, the cubic forces are 27% of the harmonic ones. The strongest bonds set that figure, which says little of a loosely held atom. Over all the modes, most of which carry little heat, the phonons' widths are on average 8.0% of their frequencies. Four-phonon collisions make 16% of the scattering of those that carry the heat.", "Half of the heat is carried by phonons below 66 cm⁻¹, and nine tenths below 127, in a spectrum that reaches 572 and whose widest gap runs from 345 to 501. Half is carried by free paths of over 12 nm, in modes that hold 2.1% of the heat capacity. Half is carried by phonons that are faster than 2.3 km/s, and half by those that live longer than 5.8 ps. These medians follow whichever modes still carry the heat, so more scattering can raise them.", "By frequency, in steps of 25 cm⁻¹ from zero, the shares of the heat are 14, 21, 28, 23, 4, 3, 1, 1 and 1%, with 4% above 225. By branch, counted from the lowest at each wavevector, the first 6 carry 12, 16, 18, 16, 8 and 9%, and the other 21 together 21%.", "These are the 8 modes with the largest shares of the heat on this mesh of 867 wavevectors, each with its number of equivalent wavevectors, its frequency, speed and lifetime, and their joint share: branch 3 at q = (1/17, 0, 0), ×6, 30 cm⁻¹, 4.9 km/s, 10 ps, 3.3%; branch 1 at q = (1/17, 0, 0), ×6, 11 cm⁻¹, 2.3 km/s, 40 ps, 3.0%; branch 2 at q = (1/17, 0, 0), ×6, 17 cm⁻¹, 2.9 km/s, 21 ps, 2.3%; branch 3 at q = (0, 1/17, 1/3), ×6, 33 cm⁻¹, 3.9 km/s, 7.8 ps, 1.7%; branch 2 at q = (1/17, 1/17, 1/3), ×12, 34 cm⁻¹, 3.0 km/s, 8.7 ps, 1.7%; branch 2 at q = (0, 1/17, 1/3), ×6, 22 cm⁻¹, 2.4 km/s, 19 ps, 1.7%; branch 1 at q = (0, 1/17, 1/3), ×6, 22 cm⁻¹, 2.1 km/s, 26 ps, 1.6%; branch 6 at q = (2/17, 1/17, 1/3), ×12, 72 cm⁻¹, 3.1 km/s, 8.3 ps, 1.5%. The modes nearest Γ also stand for the longer waves that the mesh misses, so their shares, and those of the lowest frequencies, depend on the mesh. The four-phonon rates are sampled at random, so the lifetime and share of a mode that is scattered mostly that way can be far off.", "It would be 19% higher without four-phonon scattering, 1% higher with one isotope of each element, and 1% lower by relaxation times, which treat every collision as resisting the flow. Tunnelling between modes gives 14% of it, or 0.26 W/(m K), which is left out of the shares of the heat above. Our own correction for the longest sound waves, which phono3py's mesh samples poorly, gives 7% of the conductivity. In grains of 100 nm, whose walls scatter every phonon, it is 1.61 W/(m K), or 86% as much. That includes 0.26 W/(m K) of tunnelling, which was calculated again with the walls' scattering added to the modes' widths. Of the heat in those grains, tunnelling aside, half is carried below 71 cm⁻¹ and nine tenths below 138, and the lowest three branches carry 42%. Tunnelling isn't calculated again for the mean values without four-phonon scattering and with one isotope of each element, but is held at 0.26 W/(m K).", "By the fitted force constants, the lowest optical mode at Γ is 32 cm⁻¹, moving the atoms mostly perpendicular to c, with 81% of its kinetic energy on Te and 16% on Al; and the lowest mode of the waves that double the cell, at A, is 16 cm⁻¹, moving the atoms mostly perpendicular to c, with 54% of its kinetic energy on Te, 22% on S (15% on S2), 12% on Mg and 12% on Al. Under 40 cm⁻¹ the fit can be off by tens of cm⁻¹, and can hide a weak instability. A mode can be low because its atoms are heavy, so these shares needn't show which atom is held most loosely.", "At 600 K its phonons are strongly damped. Heat then also shifts their frequencies, which is left out, and can change the value by a third or more.", "A separate calculation of its harmonic spectrum, by frozen waves, found no imaginary mode at its own wavevectors."]}, "run_times": {"this_property": ["Drawing of randomly displaced supercells: 1 s on 4 vCPUs (AMD EPYC).", "r²SCAN+rVV10 single point, 86 runs: from 6 s (45 atoms, 5 k-points) to 24 s (45 atoms, 24 k-points) on 16 vCPUs, summing to 13 min.", "r²SCAN+rVV10 single point, 18 runs (27 atoms): from 14 s to 19 s (both of those: 9 k-points) on 4 vCPUs (AMD EPYC), summing to 5.1 min.", "r²SCAN DFPT permittivity and Born charges with their ground state (9 atoms, 72 k-points, 300-point k-mesh for the density and further k-points of its own for the field's response): 52 s on 4 vCPUs (Intel Xeon 6975P-C).", "phono3py and FourPhonon, phonon Boltzmann transport with three-phonon scattering and randomly sampled four-phonon processes, after a fit of force constants to given forces (9 atoms, 867 three-phonon q-points): 2.9 min on 16 vCPUs (AMD EPYC).", "Together these used 4.7 vCPU-hours."]}}